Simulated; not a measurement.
{"formula": "MnP4O11", "space_group": "P2_1/c", "property": "relaxed structure and formation energy", "method": {"name": "r²SCAN+U (U = 1.7 eV on Mn)", "program": "dft", "known_error": "On oxides and halides with a U in our tests, it missed measured formation enthalpies by 0.03 eV per atom and volumes by 1% on average. Its competing phases and elements may have used any of our builds. Put on one zero, their energies agreed within 0.13 meV per atom in nine of ten, but about one magnetic run in fifty ended in another state."}, "notes": ["The hull is built from a list of measured and predicted phases of these elements, in the same method. Most of those were relaxed by a learned potential and then loosely by DFT, which in a few left the potential's cell as it was.", "The energies of the metals with a U, and of O₂, F₂ and Cl₂, each have a shift that is fitted to measured formation enthalpies.", "A label such as P1 counts that element's sites, in the structure's order.", "The formation energy is relative to Mn's fitted energy, black P (measured enthalpies usually start from red P or else from white P, which lies higher) and O₂'s fitted energy.", "In our tests on oxides of divalent Mn or Ni, the gap in r²SCAN with a U was mostly too narrow, by up to 1.8 eV.", "r²SCAN+U can choose the wrong magnetic order, or give one to a crystal that really has none."], "caution": "Some of these results are doubtful; see the notes after them.", "values": {"formation_energy_eV_per_atom": -2.353, "energy_above_hull_meV_per_atom": 0, "band_gap_eV": 4.53, "gap_is_direct": false, "least_direct_gap_eV": 4.55, "density_g_per_cm3": 2.65, "volume_Å3_per_atom": 13.87, "magnetic_order": "antiferromagnetic", "kind_of_order_is_decided_in_this_method": false, "net_moment_μB_per_formula_unit": 0.0, "dimensions_of_bonding": 3, "is_polar": false, "nearest_neighbours_Å": {"P–O": 1.45, "Mn–O": 2.15}, "neighbours": {"Mn": "6 O (4 at 2.15, 1 at 2.20 and 1 at 2.21 Å) [MnO₆ octahedron, angles 80 to 101°]", "P1, P2, P3 and P4": "4 O at 1.45 to 1.64 Å", "O1, O2, O4, O6, O7 and O8": "1 P at 1.45 to 1.47 Å and 1 Mn at 2.15 to 2.21 Å (P–O–Mn 141 to 171°)", "O3, O5, O9, O10 and O11": "2 P at 1.56 to 1.64 Å (126 to 140° apart)"}, "lowest_mixture_of_other_formulas": [{"formula": "MnP2O6", "space_group": "C2/c", "share_of_atoms": 0.562, "formation_energy_eV_per_atom": -2.427}, {"formula": "P2O5", "space_group": "Pnma", "share_of_atoms": 0.438, "formation_energy_eV_per_atom": -2.224, "structure_is_from": "the Materials Project"}], "energy_above_that_mixture_meV_per_atom": -15}, "measured": ["Measured at an unlisted temperature: a = 8.274 Å, b = 12.456 Å, c = 11.358 Å and β = 131.34° (Zeitschrift für Kristallographie 210, 220, 1995; COD 8104075). The relaxed volume is 1.0% larger. In the measured cell, the relaxed fractional coordinates put every atom within 0.04 Å of its measured place.", "Measured: volume 13.73 Å³/atom (diffraction)."], "structure": {"cell": {"a": 8.284, "b": 12.501, "c": 11.423, "beta": 131.36}, "sites": [["Mn", "4e", 0.0086, 0.469, 0.2368], ["P", "4e", 0.0006, 0.7113, 0.4001], ["P", "4e", 0.3445, 0.5035, 0.1598], ["P", "4e", 0.3508, 0.1517, 0.1007], ["P", "4e", 0.3504, 0.6672, 0.732], ["O", "4e", 0.0018, 0.6023, 0.3521], ["O", "4e", 0.0368, 0.1926, 0.6885], ["O", "4e", 0.1661, 0.2172, 0.0695], ["O", "4e", 0.2115, 0.5316, 0.1984], ["O", "4e", 0.2242, 0.7334, 0.578], ["O", "4e", 0.2209, 0.6047, 0.751], ["O", "4e", 0.2598, 0.0131, 0.5001], ["O", "4e", 0.2915, 0.0829, 0.9746], ["O", "4e", 0.4644, 0.0933, 0.26], ["O", "4e", 0.4849, 0.1017, 0.7643], ["O", "4e", 0.4873, 0.7435, 0.3625]], "relaxed_in": "r²SCAN+U (U = 1.7 eV on Mn)", "before_relaxation": {"source": "a measured one from the Crystallography Open Database", "space_group": "P2_1/c", "cell": {"a": 8.274, "b": 12.456, "c": 11.358, "beta": 131.34}, "sites": [["Mn", "4e", 0.007, 0.4698, 0.2364], ["P", "4e", 0.0015, 0.7121, 0.4004], ["P", "4e", 0.3453, 0.5037, 0.1621], ["P", "4e", 0.3503, 0.1534, 0.1015], ["P", "4e", 0.3511, 0.6658, 0.7331], ["O", "4e", 0.0015, 0.6034, 0.3519], ["O", "4e", 0.0312, 0.1916, 0.6862], ["O", "4e", 0.1677, 0.2187, 0.0729], ["O", "4e", 0.215, 0.5318, 0.2028], ["O", "4e", 0.2219, 0.7328, 0.5792], ["O", "4e", 0.225, 0.6031, 0.7543], ["O", "4e", 0.2576, 0.0139, 0.5016], ["O", "4e", 0.2878, 0.0848, 0.9738], ["O", "4e", 0.467, 0.0944, 0.2611], ["O", "4e", 0.4879, 0.1005, 0.7672], ["O", "4e", 0.4902, 0.7452, 0.3641]]}}, "notes_on_the_results": {"notes": ["DFT reaches this structure both by itself and after a learned potential has taken the relaxation's first steps. No distortion of lower symmetry was looked for, except any that an order of spins or orbitals brings, so the crystal may be unstable against one.", "The lowest orders that were compared lie within 1 meV per magnetic atom of each other, so in this method the crystal would order only below about 10 K, if at all, unless other pairs of spins couple more strongly.", "Through its 6 O, Mn shares corners with 6 P. Through their 4 O, P1 and P2 each share corners with 2 Mn and 2 P (P–O–P 126 to 140°). Through their 4 O, P3 and P4 each share corners with 1 Mn and 3 P (P–O–P 126 to 140°).", "Another structure of this formula, one from the Materials Project in space group P2_1/c too, lies 3 meV per atom above the crystal, which counts as a tie, and has nearly the same volume.", "The relaxed crystal is itself among the listed phases, one from the Materials Project, and the Materials Project or the COD lists a sample in its space group.", "The magnetic order is undecided, since the lowest states are too close to rank with confidence.", "The gap depends on the order: in r²SCAN+U and on the same k-points, another state, with a net moment of 2.5 μB per formula unit, has a gap that is 0.07 eV narrower.", "Occupations of the d shells' natural orbitals, out of 1 for each spin, with U = 1.7 eV on Mn: Mn, majority 1.00 × 3, 0.99 × 2 and minority 0.07 × 2, 0.02 × 3.", "The band gap is indirect, from the zone-boundary point k = (0.5, 0, 0) to Γ. The least direct gap lies at Γ. Here k is in the reciprocal axes of the conventional cell."]}, "run_times": {"relaxation_and_ground_state": ["The learned potential PET-OMat, first guess at the structure, which DFT may not use (64 atoms): 21 s on 4 vCPUs (AMD EPYC).", "r²SCAN+U single point, 26 runs (spin-polarised): from 18 s (64 atoms, 12 k-points, light settings) to 2.0 min (64 atoms, 48 k-points) on 16 vCPUs, summing to 18 min.", "r²SCAN+U relaxation, 2 runs (64 atoms, spin-polarised): 43 s (8 k-points, 6 steps) and 64 s (12 k-points, 8 steps) on 16 vCPUs (AMD EPYC).", "r²SCAN+U single point with band energies, 2 runs (64 atoms, 48 k-points, spin-polarised): 3.0 min (bands at 33 k-points) and 3.2 min (bands at 54 k-points) on 16 vCPUs (AMD EPYC).", "Together these used 7.0 vCPU-hours."]}}